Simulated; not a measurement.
{"formula": "Sr3Fe2MoO9", "space_group": "P-3m1", "property": "magnetocrystalline anisotropy and orbital moments", "method": {"name": "r²SCAN with spin–orbit coupling, in the projected form, by second variation", "program": "dft", "known_error": "On insulators with first-row d³ or high-spin d⁵ ions in our tests, it missed the measured anisotropy by up to 0.35 meV per magnetic atom. On eight of those in the DFT code, second variation missed by up to 0.13 meV, which was half of that crystal's measured value, and gave the wrong sign for one with a tiny anisotropy. r²SCAN has no unique form for spins that can tilt. On 60 random magnets with small cells, in the DFT code but with older PAW data and coarser k-meshes, the spin–orbit part in its multicollinear form, which we trust less, differed from the projected form's by a median of 21%, and had the other sign for 6. In the projected form, second variation came within 10% of self-consistent runs for 56 of the 58 of those that had both."}, "notes": ["The anisotropy is for 0 K, and includes the dipolar energy. We haven't tested the orbital moments against measurements.", "An element's sites are numbered as they come in the structure.", "The remaining notes are on the crystal's structure and ground state.", "In our tests on oxides, the gap in r²SCAN with a U missed measured ones by 0.5 eV on average, and was about as often too wide as too narrow.", "r²SCAN+U can choose the wrong magnetic order, or give one to a crystal that really has none."], "caution": "Some of these results are doubtful; see the notes after them.", "values": {"anisotropy_constant_MJ_per_m3": 0.034, "anisotropy_energy_meV_per_magnetic_atom": 0.02, "easy_axis": "c", "direction_is_clear_of_the_known_error": false, "orbital_moments_μB": {"spins along c": {"Fe": 0.017}, "spins along a": {"Fe": 0.017}}}, "structure": {"cell": {"a": 5.572, "c": 6.854}, "sites": [["Sr", "1a", 0, 0, 0], ["Sr", "2d", "1/3", "2/3", 0.3196], ["Fe", "2d", "1/3", "2/3", 0.8472], ["Mo", "1b", 0, 0, 0.5], ["O", "3e", 0.5, 0, 0], ["O", "6i", 0.1621, 0.8379, 0.6599]], "relaxed_in": "r²SCAN+U (U = 2.5 eV on Fe and 2.7 eV on Mo)", "starting_structure": "a calculated one from the Alexandria database"}, "ground_state": {"method": "r²SCAN+U", "program": "dft", "energy_above_hull_meV_per_atom": 0, "magnetic_order": "antiferromagnetic"}, "notes_on_the_results": {"notes": ["In the calculated order, spins are opposed in all of the Fe–Fe pairs at 3.84 Å. The real crystal's pattern can be another.", "Spin–orbit coupling is added to the collinear state by second variation. In r²SCAN the spin moments within atomic spheres are Fe ±3.73, O2 ±0.05 μB. This calculation leaves out the U, so its moments and gap differ from the ground state's. Without spin–orbit coupling, and on a rough k-mesh, the gap is about 1.6 eV.", "The easy axis comes out as c. Spins at right angles to it, along a, cost 0.0198 meV per magnetic atom more, so K = 0.0344 MJ/m³, to within about 0.0051 from the k-points and their smearing. K is less than semilocal functionals usually miss by in an insulator, so which direction is easier isn't settled.", "In meV per magnetic atom, the energy along a less that along c is made of +0.0348 from spin–orbit coupling in second variation and −0.0150 from the dipolar fields between the atoms (without a sample's shape). Half the change in each element's spin–orbit energy is Sr +0.0012, Fe +0.0261, Mo +0.0022, O +0.0048. That splits what two elements cause together equally between them, and would add up to the first part if second order were exact.", "Orbital moments are means over a site's atoms, projected on orthogonalised (Löwdin) atomic orbitals, in second variation, and positive where parallel to the atom's spin.", "The dipolar part is summed over the spin density of the run without spin–orbit coupling. It leaves out each atom's field on itself, taking an atom to be all the points that lie nearest to it. With touching spheres as the atoms, it would be −0.0138 meV per magnetic atom, in place of −0.0150.", "In its projected form, r²SCAN sees the spin density only along the direction that is being tested, so a tilt of the spins away from that direction has no exchange field.", "The finest k-mesh has 512 points, with a smearing of 0.05 eV. The directions are compared by their free energies at that smearing. The PAW data and the cutoff, of 594 eV, are the defaults of the DFT code."]}, "run_times": {"this_property": ["r²SCAN single point (15 atoms, 4×4×4 k-mesh, spin-polarised): 26 s on 4 vCPUs (Intel Xeon).", "NumPy and SciPy, dipolar sum over the spin density: 14 s on 4 vCPUs (Intel Xeon).", "r²SCAN single point with force-theorem magnetic anisotropy, continued from the converged state (15 atoms, 4×4×4 k-mesh, 8×8×8 k-mesh for the non-self-consistent bands, spin-polarised): 4.2 min on 4 vCPUs (Intel Xeon).", "Together these used 19 vCPU-minutes."]}}